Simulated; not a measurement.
{"material": "amorphous SiO₂/largely crystalline HfO₂ with an oxide layer of 50% Ca and 50% Pr", "family": "dipole layers between amorphous silica and largely crystalline hafnia", "design": {"dopant": "Pr", "codopant": "Ca", "share": 50}, "added_cations_1e14_per_cm2": {"Ca": 3.63, "Pr": 3.63}, "method": "Learned potentials made this structure. NEP89 quenched the two films, and PET-MAD relaxed them, and then, with every mass set to 25 u, melted the middle of the stack at 5000 K, held it at 3200 K for 4.5 ps, cooled it to 1400 K in 9 ps and then to 100 K, and relaxed it. r²SCAN in our DFT code at 500 eV (PAW, Γ point, dipole correction) then relaxed it for up to 12 steps, towards 0.12 eV/Å. Atoms tagged 0 stayed where the potentials put them, and those tagged 2 moved as one body. The undoped stacks' and crystalline oxides' values were calculated beforehand in our DFT code, with the same PAW files. A threshold shift is the vacuum step of a blank, which is the same stack with a layer of HfO₂, less this stack's. The learned potential is poor for open 4f shells, so it melted La in place of Pr, and only the DFT relaxation tells the two apart. There Pr is trivalent, with its 4f electrons held in the core, so their levels are left out of the gap.", "check_against_measurements": "This method missed its check: for six elements, differences between mean shifts were 0.32 V off, where 0.25 was allowed and predicting no change gives 0.44. That supports a large change's direction, and not its size. The other quantities are unchecked. No measured shift was compared for Ca. No measured shift was compared for Pr.", "limits": "There is no silicon channel, gate metal or fixed charge, and the layer was put at the interface by hand. The potentials have no explicit long-range electrostatics. PET-MAD's energies favour large dipoles more than r²SCAN's do, so it probably exaggerates differences between layers. The slab's free faces can set its gap. The melt's height is fixed by an assumed volume for each oxide, which the added thickness mostly repeats.", "note": "This is one small glass. Its step scatters from glass to glass by 0.6 to 1.2 V, depending on the layer, so only the mean of many is a prediction. A state's shares are as our DFT code divides it among the atoms, and another division would give other shares.", "caution": "Some of these results are doubtful; see the notes after them.", "zero_of_the_shifts": "The blank only adds HfO₂ to HfO₂, which should shift nothing, yet its vacuum step lies 0.26 ± 0.05 V from that of the stack with no layer, for an unknown cause. So the zero of these shifts is unsure by about that much, and those from the blank were mostly more negative than the measured ones.", "threshold_shift_of_all_cells_V": {"mean": -0.807, "standard_error": 0.086, "cells": 125, "mean_from_the_stack_with_no_layer": -0.549}, "r2SCAN": {"vacuum_step_hafnia_less_silica_eV": -0.208, "slab_gap_eV": 3.981, "highest_filled_state_shares": {"Si": 0.0, "O": 0.95, "Hf": 0.04, "Ca": 0.0, "Pr": 0.0}, "lowest_empty_state_shares": {"Si": 0.0, "O": 0.43, "Hf": 0.38, "Ca": 0.0, "Pr": 0.19}, "threshold_shift_V": -1.265, "largest_force_left_eV_per_angstrom": 0.669, "dopants": {"Ca": {"effective_coordination_number": 4.17, "oxygen_bond_angstrom": 2.294, "share_of_its_oxygens_on_Si": 0.56, "share_of_its_oxygens_on_Hf": 0.5}, "Pr": {"effective_coordination_number": 6.2, "oxygen_bond_angstrom": 2.43, "share_of_its_oxygens_on_Si": 0.44, "share_of_its_oxygens_on_Hf": 0.7}}, "Si_O_Si_bridges": 42, "oxygens_on_one_Si": 13, "O_O_bonds": 0}, "structure_from_the_learned_potentials": {"cell_angstrom": [10.5, 10.5, 29.0], "elements": "Si Si O O O O O Si O O Si O O O Si O O O Si O O Si Si O O O O Si O O O O Si O Si O Si O Si O O O O O Si O Si Si Si O O Si Si O O O O O O Si O O O O O Si O Si Si O Si O O O O Hf O Hf Hf Hf O O O O O O Hf Hf Hf O O O Hf Hf Hf O O O O O Hf O O O O Hf Hf O O Hf O Hf O O O Hf Hf O O O Hf Hf O O Hf O Hf Hf O Hf O Hf O O O O O O O O O O O O Ca O Pr O O O O O O O Ca Ca Pr Pr Ca Pr O O", "tags": "000111010100000011001001000110110001111011011111100000000101101100010110222122122112112112122112112122221111222212121212121111222122111111112222111111111111111111", "positions_angstrom": [[7.484, 8.54, 6.205], [7.099, 0.85, 6.194], [1.597, 6.34, 5.863], [6.271, 8.207, 13.386], [5.888, 5.891, 12.342], [9.062, 1.321, 13.697], [4.735, 9.194, 8.872], [4.985, 8.772, 14.543], [6.748, 2.186, 5.328], [8.363, 2.074, 10.544], [2.865, 2.581, 6.33], [6.34, 3.605, 7.438], [8.898, 7.745, 6.252], [1.711, 3.65, 5.894], [1.023, 4.974, 6.505], [5.766, 0.5, 7.094], [3.86, 9.21, 13.438], [8.391, 10.191, 11.726], [5.43, 6.338, 5.969], [4.28, 2.982, 5.69], [6.102, 3.335, 12.033], [6.027, 9.98, 8.344], [9.657, 0.68, 8.024], [8.224, 4.766, 11.852], [5.428, 6.012, 7.584], [2.886, 7.628, 7.82], [1.308, 4.886, 8.107], [1.364, 4.427, 11.312], [0.835, 5.83, 10.621], [9.919, 5.189, 6.313], [6.684, 0.095, 9.72], [9.014, 9.383, 14.172], [6.574, 5.019, 8.221], [10.076, 2.051, 8.818], [5.82, 3.424, 5.897], [2.193, 1.316, 10.263], [4.826, 2.361, 11.809], [3.634, 2.882, 12.906], [2.697, 3.842, 13.919], [6.456, 7.503, 5.539], [4.524, 2.512, 10.206], [9.545, 4.494, 9.328], [7.07, 8.876, 7.753], [3.825, 1.522, 16.539], [6.691, 4.756, 11.443], [6.421, 4.913, 9.829], [9.449, 10.383, 13.019], [6.163, 6.606, 13.801], [8.14, 0.458, 10.36], [3.097, 2.569, 7.93], [2.08, 8.963, 5.734], [1.762, 10.338, 6.564], [2.645, 7.499, 6.215], [8.332, 1.097, 7.214], [2.472, 10.2, 8.008], [7.482, 9.965, 5.394], [10.321, 6.966, 8.263], [2.732, 8.776, 10.261], [4.007, 6.961, 5.526], [0.264, 5.599, 9.13], [7.04, 3.876, 17.613], [2.395, 1.121, 5.809], [9.276, 10.251, 9.312], [2.467, 3.913, 10.272], [0.201, 0.15, 6.894], [9.241, 6.435, 7.142], [7.943, 5.784, 7.834], [9.622, 3.034, 10.041], [3.154, 8.936, 8.742], [1.841, 4.743, 12.824], [3.006, 2.507, 9.595], [5.884, 4.93, 5.241], [5.598, 4.137, 21.742], [5.6, 7.638, 21.736], [8.126, 0.644, 21.937], [8.158, 2.158, 18.352], [8.123, 7.642, 21.933], [4.342, 0.637, 23.32], [3.066, 1.835, 18.514], [9.591, 4.14, 23.332], [2.872, 7.634, 21.927], [7.17, 8.813, 20.047], [7.087, 5.713, 14.807], [0.351, 0.65, 21.738], [9.896, 2.415, 19.379], [1.563, 3.379, 17.609], [4.343, 4.135, 23.325], [7.939, 9.31, 18.16], [4.943, 10.347, 17.067], [5.631, 2.389, 23.699], [3.562, 4.57, 15.047], [0.347, 4.138, 21.749], [9.592, 7.64, 23.32], [7.843, 0.56, 15.299], [0.655, 3.964, 19.291], [3.192, 2.383, 23.754], [5.991, 8.684, 17.816], [3.656, 7.659, 19.106], [0.383, 9.392, 23.683], [9.48, 4.9, 18.486], [1.76, 9.388, 22.215], [0.349, 7.636, 21.738], [2.876, 0.64, 21.929], [3.193, 9.385, 23.741], [6.916, 5.958, 20.139], [0.153, 0.376, 19.609], [5.898, 4.237, 19.396], [8.924, 9.918, 16.586], [8.442, 5.895, 23.753], [9.595, 0.641, 23.323], [5.602, 0.648, 21.74], [1.756, 2.388, 22.228], [1.559, 7.549, 17.272], [5.631, 9.388, 23.687], [1.835, 2.388, 20.101], [7.008, 5.89, 22.225], [0.759, 1.914, 16.279], [8.123, 4.141, 21.945], [1.269, 5.946, 19.926], [3.193, 5.89, 23.751], [5.622, 7.55, 19.465], [7.01, 9.392, 22.224], [4.129, 0.24, 18.818], [6.996, 2.384, 14.973], [8.232, 5.429, 16.846], [5.377, 5.92, 18.185], [4.34, 7.635, 23.315], [1.755, 5.885, 22.227], [8.444, 9.391, 23.752], [1.716, 7.842, 19.195], [0.382, 5.892, 23.699], [7.007, 2.391, 22.23], [1.712, 9.595, 20.154], [0.46, 10.315, 12.455], [1.149, 0.246, 15.274], [7.017, 2.66, 19.965], [8.658, 0.382, 19.204], [10.091, 8.825, 19.033], [0.142, 3.288, 11.309], [8.332, 7.258, 17.662], [8.444, 2.39, 23.759], [5.631, 5.889, 23.692], [0.383, 2.387, 23.702], [2.872, 4.136, 21.942], [0.14, 8.831, 15.874], [9.292, 2.042, 16.514], [9.215, 6.83, 19.859], [4.856, 7.024, 14.747], [4.914, 0.827, 12.196], [4.309, 3.397, 18.656], [1.628, 2.78, 14.561], [3.992, 8.917, 15.974], [6.018, 10.017, 15.123], [9.534, 4.905, 15.59], [5.0, 9.232, 11.524], [0.98, 10.064, 10.359], [3.63, 6.576, 16.697], [8.609, 3.676, 13.86], [5.259, 3.224, 16.059], [2.522, 0.588, 13.493], [1.234, 0.776, 17.946], [6.846, 0.766, 17.347]]}, "structure_after_r2SCAN": {"cell_angstrom": [10.5, 10.5, 29.0], "elements": "Si Si O O O O O Si O O Si O O O Si O O O Si O O Si Si O O O O Si O O O O Si O Si O Si O Si O O O O O Si O Si Si Si O O Si Si O O O O O O Si O O O O O Si O Si Si O Si O O O O Hf O Hf Hf Hf O O O O O O Hf Hf Hf O O O Hf Hf Hf O O O O O Hf O O O O Hf Hf O O Hf O Hf O O O Hf Hf O O O Hf Hf O O Hf O Hf Hf O Hf O Hf O O O O O O O O O O O O Ca O Pr O O O O O O O Ca Ca Pr Pr Ca Pr O O", "tags": "000111010100000011001001000110110001111011011111100000000101101100010110222122122112112112122112112122221111222212121212121111222122111111112222111111111111111111", "positions_angstrom": [[7.484, 8.54, 6.205], [7.099, 0.85, 6.194], [1.597, 6.34, 5.863], [6.065, 7.677, 13.295], [5.541, 5.398, 12.302], [9.231, 1.236, 13.922], [4.735, 9.194, 8.872], [4.613, 8.168, 14.338], [6.748, 2.186, 5.328], [8.28, 2.123, 10.427], [2.865, 2.581, 6.33], [6.34, 3.605, 7.438], [8.898, 7.745, 6.252], [1.711, 3.65, 5.894], [1.023, 4.974, 6.505], [5.766, 0.5, 7.094], [3.588, 8.593, 13.153], [8.527, 10.425, 11.76], [5.43, 6.338, 5.969], [4.28, 2.982, 5.69], [5.99, 2.945, 11.918], [6.027, 9.98, 8.344], [9.657, 0.68, 8.024], [7.986, 4.578, 11.757], [5.428, 6.012, 7.584], [2.886, 7.628, 7.82], [1.308, 4.886, 8.107], [1.352, 4.314, 11.304], [0.873, 5.755, 10.634], [9.919, 5.189, 6.313], [6.707, 0.063, 9.716], [8.743, 9.312, 14.025], [6.574, 5.019, 8.221], [10.076, 2.051, 8.818], [5.82, 3.424, 5.897], [1.894, 1.247, 10.068], [4.678, 1.944, 11.816], [3.507, 2.45, 12.93], [2.499, 3.414, 13.872], [6.456, 7.503, 5.539], [4.343, 2.125, 10.228], [9.533, 4.517, 9.311], [7.07, 8.876, 7.753], [3.336, 0.729, 16.235], [6.465, 4.449, 11.348], [6.248, 4.786, 9.775], [9.528, 10.357, 13.111], [5.97, 6.092, 13.731], [8.143, 0.494, 10.334], [3.097, 2.569, 7.93], [2.08, 8.963, 5.734], [1.762, 10.338, 6.564], [2.645, 7.499, 6.215], [8.332, 1.097, 7.214], [2.472, 10.2, 8.008], [7.482, 9.965, 5.394], [10.321, 6.966, 8.263], [2.714, 8.7, 10.236], [4.007, 6.961, 5.526], [0.275, 5.593, 9.14], [6.524, 3.084, 17.526], [2.395, 1.121, 5.809], [9.269, 10.245, 9.302], [2.463, 3.796, 10.273], [0.201, 0.15, 6.894], [9.241, 6.435, 7.142], [7.943, 5.784, 7.834], [9.585, 3.045, 10.0], [3.154, 8.936, 8.742], [1.848, 4.508, 12.824], [2.879, 2.366, 9.565], [5.884, 4.93, 5.241], [4.967, 3.24, 21.565], [4.969, 6.74, 21.558], [7.494, -0.254, 21.759], [7.531, 1.23, 18.318], [7.492, 6.745, 21.756], [3.71, -0.26, 23.142], [2.341, 0.981, 18.154], [8.96, 3.242, 23.154], [2.24, 6.737, 21.749], [6.541, 7.938, 19.876], [6.927, 5.126, 14.667], [-0.28, -0.247, 21.56], [9.253, 1.551, 19.362], [0.893, 2.601, 17.46], [3.712, 3.238, 23.147], [7.373, 8.291, 17.976], [4.43, 9.563, 16.937], [5.0, 1.492, 23.522], [3.295, 4.067, 15.106], [-0.284, 3.24, 21.571], [8.96, 6.743, 23.143], [7.385, -0.072, 15.197], [0.065, 3.062, 19.234], [2.561, 1.486, 23.576], [5.329, 7.779, 17.609], [3.073, 6.839, 18.993], [-0.248, 8.495, 23.505], [8.964, 4.02, 18.37], [1.129, 8.491, 22.038], [-0.282, 6.739, 21.56], [2.244, -0.257, 21.751], [2.562, 8.488, 23.563], [6.318, 5.052, 19.976], [-0.433, -0.461, 19.408], [5.224, 3.333, 19.277], [8.123, 8.86, 16.317], [7.811, 4.998, 23.575], [8.964, -0.256, 23.145], [4.971, -0.25, 21.563], [1.125, 1.49, 22.05], [1.112, 6.844, 17.051], [5.0, 8.491, 23.509], [1.257, 1.462, 19.887], [6.376, 4.993, 22.047], [-0.058, 1.662, 15.855], [7.492, 3.243, 21.768], [0.647, 5.07, 19.762], [2.562, 4.993, 23.573], [5.017, 6.653, 19.338], [6.379, 8.495, 22.046], [3.363, -0.615, 18.538], [6.505, 1.697, 14.717], [7.832, 4.433, 16.744], [4.661, 5.01, 18.117], [3.709, 6.738, 23.137], [1.124, 4.987, 22.05], [7.813, 8.494, 23.574], [1.127, 6.964, 18.999], [-0.249, 4.995, 23.521], [6.376, 1.494, 22.052], [1.066, 8.696, 19.967], [0.526, 10.138, 12.591], [0.676, -0.049, 15.19], [6.333, 1.756, 19.848], [8.11, -0.583, 18.954], [9.506, 7.843, 18.751], [0.074, 3.258, 11.28], [7.658, 6.234, 17.591], [7.813, 1.493, 23.581], [5.0, 4.992, 23.514], [-0.248, 1.49, 23.524], [2.241, 3.239, 21.765], [-0.149, 8.595, 16.094], [8.592, 1.051, 16.528], [8.62, 5.928, 19.745], [4.678, 6.471, 14.695], [4.853, 0.425, 12.213], [3.739, 2.427, 18.422], [1.369, 2.395, 14.419], [3.411, 8.326, 15.641], [5.505, 9.435, 14.995], [9.16, 3.548, 15.573], [4.852, 8.878, 11.414], [0.917, 9.914, 10.482], [3.253, 6.014, 16.518], [7.947, 3.13, 13.575], [4.788, 2.457, 16.022], [2.557, 0.125, 13.919], [0.489, -0.023, 17.712], [6.208, 0.037, 17.208]]}, "notes_on_the_results": {"known_limit": "Where our DFT code holds a lanthanide's 4f shell in the core, it uses pslibrary's PAW files with an added f projector. That projector was set by agreement with VASP, so a repeat in VASP isn't wholly independent. "}, "run_times": ["melt and quench of 2 cells with the learned potential PET-MAD, 64 runs (162 atoms): 2,072 to 5,404 s each on 4 vCPUs (AMD EPYC, Intel Xeon).", "r²SCAN relaxation in our DFT code, 126 runs (162 atoms): 146 to 1,388 s each on 16 vCPUs (AMD EPYC, Intel Xeon).", "HSE06 single point in our DFT code, 4 runs (162 atoms): 453 to 1,267 s each on 16 vCPUs (AMD EPYC, Intel Xeon)."]}